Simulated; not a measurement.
{"material": "amorphous Si₁₃In₁₀As₆S₇₁", "family": "infrared chalcogenide glasses", "design": {"base": "S", "second": "As", "second_percent": 6, "third": "Si", "third_percent": 13, "fourth": "In", "fourth_percent": 10}, "nominal_atomic_percent": {"As": 6.0, "In": 10.0, "S": 71.0, "Si": 13.0}, "method": "One cell of this glass, which learned potentials quenched from the melt and DFT then relaxed. One cell's values scatter about the glass's. The melts were cooled under a load, which was chosen to bring six trial glasses near their measured densities. So fast a quench leaves more disorder than a real glass has, and the composition may really crystallise or unmix. VASP then calculated the cells in r²SCAN+rVV10 at one k-point, without spin. A cell counts as relaxed if no force is over 0.15 eV/Å. A learned potential proposes how the ions follow a strain or a field, and directions in which it slides are pinned. That can leave one cell's modulus a fifth too high. The moduli are Voigt's averages, an upper bound. Neighbours are counted within 0.4 Å of the sum of their covalent radii but not across four-membered rings, and their means are over the atoms. The mean bond length averages each kind of bond's median. The formation energy is from the elements' crystals and molecules, whose runs had their own cutoff and k-meshes, with no correction. The electrons' responses are plain r²SCAN's. The spectrum is of independent electrons on a finer mesh, with the empty bands raised by HSE06's shift. Tauc's line is fitted where α is 100,000 to 400,000 per cm. The index is at 1550 nm, from that spectrum alone. The index leaves out the defects' absorption, below the Tauc gap or under 0.25 eV in r²SCAN. A nearly gapless cell's index can be a fifth from the others'.", "check_against_measurements": {"summary": "Against measurements on chalcogenide films and glasses, this method's mean error, and its root-mean-square error in a change, were: density 3% low and 4% (32 cases, and 1 with no value); Young's modulus 14% low and 20% (32 cases); index 7% high and 11% (18 cases); dielectric constant κ 4% high and 24% (8 cases, and 2 with no value); Tauc gap 22% low and 29% (27 cases). Over amorphous materials of all sorts, they were 1% high and 2% for 50 bond lengths, and 1% high and 13% for 53 coordination numbers. Between like materials the Tauc gap did no better than predicting no change. There were too few cases to judge dielectric constant κ. No formation energy or thermal conductivity was compared.", "properties": {"density": {"bar": "met", "least_change_taken_as_resolved": "10%"}, "Young's modulus": {"bar": "missed, with an error in a change of 20%, against a bar of 13% and 44% for predicting no change", "least_change_taken_as_resolved": "22%"}, "refractive index": {"bar": "missed, with an error in a change of 11%, against a bar of 3.5% and 22% for predicting no change", "least_change_taken_as_resolved": "13%"}, "mean bond length": {"bar": "missed, with an error in a change of 2.7% among films, against a bar of 2% and 22% for predicting no change", "least_change_taken_as_resolved": "4%"}, "mean coordination number": {"bar": "missed, with an error in a change of 13% (15% among films), against a bar of 10% and 69% for predicting no change", "least_change_taken_as_resolved": "17%"}}, "failed": {"Tauc gap, between like materials": "an error in a change of 29%, against a bar of 9% and 24% for predicting no change"}}, "atoms_in_the_cell": {"As": 6, "In": 10, "S": 71, "Si": 13}, "density_g_per_cm3": 2.642, "youngs_modulus_gpa": 12.858, "mean_coordination": 2.74, "mean_bond_length_angstrom": 2.299, "formation_energy_ev_per_atom": -0.372, "bulk_modulus_gpa": 9.269, "shear_modulus_gpa": 5.067, "failures": [], "structure_from_the_learned_potential": {"cubic_cell_side_angstrom": 13.91, "positions_angstrom": {"As": [[10.873, 6.87, 7.261], [8.564, 7.331, 11.727], [2.892, 5.37, 6.907], [6.769, 5.808, 6.71], [4.082, 0.388, 12.858], [7.527, 11.766, 10.066]], "In": [[1.14, 0.947, 8.24], [2.614, 7.62, 12.638], [8.424, 6.304, 1.371], [5.033, 13.429, 7.611], [0.833, 10.475, 9.807], [5.24, 8.624, 1.338], [5.127, 5.153, 2.589], [1.043, 4.784, 10.235], [3.694, 7.578, 9.316], [12.865, 2.413, 11.7]], "S": [[7.385, 5.271, 3.793], [12.349, 11.174, 5.435], [10.406, 4.688, 1.736], [7.401, 9.18, 12.514], [5.924, 2.64, 2.083], [1.302, 9.737, 7.491], [3.398, 0.386, 1.096], [8.322, 8.436, 2.719], [7.816, 13.662, 7.099], [4.432, 11.167, 6.77], [2.724, 4.557, 2.385], [5.888, 13.166, 10.026], [7.658, 12.898, 13.355], [5.143, 9.617, 9.718], [13.643, 5.95, 1.184], [8.559, 4.302, 6.749], [5.952, 10.896, 2.122], [12.229, 5.527, 4.491], [6.888, 5.93, 8.992], [13.726, 2.596, 0.097], [4.073, 7.293, 6.899], [9.171, 2.526, 12.837], [11.241, 7.228, 5.029], [13.041, 6.826, 7.973], [8.989, 12.669, 8.402], [7.75, 2.377, 9.588], [3.314, 4.905, 9.104], [10.742, 9.12, 7.59], [2.504, 8.016, 1.178], [1.428, 7.868, 10.468], [4.477, 4.062, 5.912], [1.021, 7.337, 3.931], [13.816, 10.928, 2.196], [13.406, 4.835, 8.201], [12.833, 0.0, 7.511], [4.201, 11.606, 2.891], [9.26, 9.099, 8.976], [12.075, 9.684, 13.368], [7.729, 12.42, 5.369], [6.452, 0.642, 12.891], [10.668, 11.643, 2.287], [9.952, 4.698, 10.091], [7.675, 7.848, 6.092], [4.837, 6.806, 11.552], [13.017, 0.035, 3.878], [12.766, 5.002, 11.812], [7.637, 3.905, 13.112], [9.792, 2.472, 4.165], [2.924, 12.32, 1.449], [2.093, 5.015, 12.661], [12.36, 11.17, 10.178], [4.213, 9.782, 13.061], [0.285, 5.756, 5.018], [12.407, 12.903, 13.406], [1.594, 2.347, 6.239], [9.937, 7.005, 13.396], [10.242, 8.48, 10.686], [11.072, 1.305, 10.468], [4.999, 7.622, 3.739], [1.21, 11.094, 12.209], [1.064, 2.168, 10.432], [4.029, 1.664, 8.511], [9.805, 0.47, 4.029], [6.03, 6.315, 0.52], [4.792, 0.758, 5.354], [1.677, 12.644, 5.485], [8.861, 12.817, 11.74], [9.921, 2.81, 2.069], [4.334, 2.639, 12.757], [2.227, 12.65, 8.986], [7.777, 13.82, 3.925]], "Si": [[2.392, 11.507, 7.152], [5.483, 8.859, 11.64], [6.12, 2.599, 0.061], [12.438, 11.927, 3.471], [8.266, 4.326, 8.828], [9.52, 2.691, 10.73], [13.016, 11.243, 12.162], [3.689, 2.139, 6.466], [13.482, 12.987, 5.767], [12.195, 11.252, 0.845], [0.149, 4.615, 13.484], [1.622, 6.319, 2.133], [7.122, 7.395, 4.084]]}}, "structure_relaxed_by_dft": {"cubic_cell_side_angstrom": 13.864, "positions_angstrom": {"As": [[10.858, 6.833, 7.157], [8.489, 7.334, 11.671], [2.819, 5.325, 6.945], [6.724, 5.801, 6.649], [4.167, 0.501, 12.801], [7.711, 11.75, 9.915]], "In": [[1.083, 0.97, 8.255], [2.593, 7.534, 12.626], [8.278, 6.289, 1.327], [5.177, 13.444, 7.434], [0.606, 10.804, 9.708], [5.157, 8.617, 1.319], [5.068, 5.126, 2.633], [1.13, 4.951, 10.329], [3.66, 7.538, 9.299], [12.838, 2.412, 11.683]], "S": [[7.419, 5.283, 3.72], [12.387, 10.998, 5.51], [10.516, 4.856, 1.937], [7.338, 9.109, 12.576], [5.983, 2.641, 2.088], [1.349, 9.723, 7.627], [3.483, 0.472, 1.07], [8.261, 8.473, 2.634], [7.885, 13.749, 6.977], [4.464, 11.152, 6.749], [2.644, 4.547, 2.41], [5.941, 12.936, 9.936], [7.619, 12.803, 13.264], [5.235, 9.498, 9.651], [13.565, 6.016, 1.205], [8.447, 4.24, 6.698], [5.805, 10.926, 2.139], [12.233, 5.328, 4.639], [6.819, 5.923, 8.924], [13.578, 2.608, 0.195], [3.874, 7.279, 6.815], [9.276, 2.63, 12.823], [11.308, 7.083, 4.912], [13.04, 6.742, 7.891], [9.099, 12.836, 8.278], [7.711, 2.408, 9.635], [3.37, 4.817, 9.061], [10.719, 9.078, 7.56], [2.448, 8.057, 1.232], [1.359, 7.642, 10.439], [4.311, 4.07, 5.758], [0.997, 7.287, 4.031], [13.71, 10.703, 2.2], [13.383, 4.811, 8.266], [12.765, 13.791, 7.516], [4.01, 11.597, 2.808], [9.219, 8.909, 8.908], [11.774, 9.621, 13.338], [7.741, 12.434, 5.256], [6.572, 0.72, 12.785], [10.574, 11.444, 2.434], [9.941, 4.732, 9.979], [7.698, 7.814, 6.052], [4.819, 6.727, 11.518], [12.986, 13.745, 3.88], [12.72, 5.012, 11.796], [7.756, 3.997, 13.179], [9.851, 2.401, 4.07], [2.848, 12.39, 1.299], [2.102, 4.935, 12.779], [12.081, 11.385, 10.204], [4.128, 9.75, 12.952], [0.409, 5.614, 5.002], [12.301, 12.811, 13.502], [1.545, 2.265, 6.196], [9.862, 6.798, 13.297], [10.163, 8.593, 10.697], [11.04, 1.324, 10.406], [4.992, 7.625, 3.746], [0.991, 10.821, 12.155], [1.113, 2.238, 10.42], [4.134, 1.657, 8.392], [9.801, 0.426, 3.686], [5.872, 6.269, 0.512], [4.768, 0.807, 5.168], [1.703, 12.568, 5.528], [8.938, 12.66, 11.775], [10.116, 2.964, 2.053], [4.457, 2.739, 12.664], [2.261, 12.684, 9.034], [7.75, 13.776, 3.783]], "Si": [[2.446, 11.492, 7.213], [5.45, 8.781, 11.609], [6.201, 2.651, 0.064], [12.4, 11.717, 3.534], [8.208, 4.317, 8.794], [9.53, 2.749, 10.692], [12.769, 11.171, 12.18], [3.648, 2.103, 6.37], [13.46, 12.858, 5.793], [12.047, 11.122, 0.925], [0.11, 4.607, 13.501], [1.599, 6.333, 2.163], [7.113, 7.414, 4.031]]}}, "run_times": ["melt and quench on a learned NEP in LAMMPS, and an anneal on PET-MAD-S 1.6, 6 runs (100 atoms): 1,034 to 1,737 s each on 4 vCPUs (AMD EPYC).", "r²SCAN+rVV10 relaxation in VASP, 6 runs (100 atoms): 456 to 1,702 s each on 16 vCPUs (AMD EPYC, Intel Xeon).", "r²SCAN response to a field in VASP, 2 runs (100 atoms): 998 to 2,226 s each on 16 vCPUs (AMD EPYC, Intel Xeon).", "r²SCAN+rVV10 force constants in VASP, 2 runs (100 atoms): 477 to 583 s each on 16 vCPUs (AMD EPYC).", "r²SCAN+rVV10 elastic constants in VASP, 5 runs (100 atoms): 810 to 1,677 s each on 16 vCPUs (AMD EPYC, Intel Xeon).", "HSE06 levels in VASP, 4 runs (100 atoms): 147 to 1,681 s each on 16 vCPUs (AMD EPYC, Intel Xeon).", "r²SCAN optical spectrum in VASP, 4 runs (100 atoms): 392 to 650 s each on 16 vCPUs (AMD EPYC, Intel Xeon).", "r²SCAN response to a field in VASP, with no result, 2 runs: 80 to 138 s each on 16 vCPUs (AMD EPYC).", "r²SCAN+rVV10 elastic constants in VASP, with no result: 234 s on 16 vCPUs (AMD EPYC)."]}